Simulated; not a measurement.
{"formula": "Rb2CdI2Cl2", "space_group": "Ama2", "property": "electric field gradients and quadrupole couplings", "method": {"name": "r²SCAN+rVV10", "program": "dft", "known_error": "In our tests on 74 crystals, 83 quadrupole couplings of various elements lay typically 10% from the measured ones, and within 25% four times in five, though small ones can be far off."}, "notes": ["The gradients are for atoms at rest. Vzz is the tensor's principal value of largest size. A coupling is the size of eQVzz/h, for the isotope's tabulated quadrupole moment Q (Stone, IAEA, INDC(NDS)-0833, 2021). A site's number counts its element's sites in the structure's order.", "Spin–orbit coupling is left out, which can move the gradients at and beside I. In our tests it moved some heavy elements' by next to nothing, and Bi's in Bi₂Se₃ by over half.", "The remaining notes are on the crystal's structure and ground state.", "The gap of a halide in r²SCAN+rVV10 is typically 25 to 35% too narrow, by our tests.", "With spin–orbit coupling a gap in r²SCAN+rVV10 is usually too narrow, so it needn't be nearer the real one than the gap without."], "caution": "The crystal's structure or ground state is in some doubt; see the notes after the results.", "values": {"sites": {"Rb1": {"Vzz_1e21_V_per_m2": -2.5, "asymmetry": 0.11, "isotope": "87Rb", "quadrupole_coupling_size_MHz": 8.08, "highest_NQR_line_MHz": 4.05}, "Rb2": {"Vzz_1e21_V_per_m2": -2.74, "asymmetry": 0.52, "isotope": "87Rb", "quadrupole_coupling_size_MHz": 8.86, "highest_NQR_line_MHz": 4.63}, "Cd": {"Vzz_1e21_V_per_m2": 1.42, "asymmetry": 0.07}, "I": {"Vzz_1e21_V_per_m2": 31.6, "asymmetry": 0.11, "isotope": "127I", "quadrupole_coupling_size_MHz": 526, "highest_NQR_line_MHz": 157}, "Cl1": {"Vzz_1e21_V_per_m2": 9.97, "asymmetry": 0.02, "Vzz_axis": "towards a neighbouring Cd", "isotope": "35Cl", "quadrupole_coupling_size_MHz": 19.7, "highest_NQR_line_MHz": 9.85}, "Cl2": {"Vzz_1e21_V_per_m2": 8.77, "asymmetry": 0.17, "Vzz_axis": "towards a neighbouring Cd", "isotope": "35Cl", "quadrupole_coupling_size_MHz": 17.3, "highest_NQR_line_MHz": 8.71}}}, "structure": {"cell": {"a": 11.286, "b": 11.296, "c": 8.233}, "sites": [["Rb", "4a", 0, 0, 0], ["Rb", "4b", 0.25, 0.1681, 0.4522], ["Cd", "4b", 0.25, 0.2828, 0.9405], ["I", "8c", 0.0508, 0.305, 0.1378], ["Cl", "4b", 0.25, 0.0804, 0.8229], ["Cl", "4b", 0.25, 0.4276, 0.7122]], "relaxed_in": "r²SCAN+rVV10", "starting_structure": "a calculated one, made by putting other elements into a structure from the Materials Project or the Crystallography Open Database and relaxing it with the learned potential PET-OMat"}, "ground_state": {"method": "r²SCAN+rVV10", "program": "dft", "energy_above_hull_meV_per_atom": 33, "magnetic_order": "none"}, "notes_on_the_results": {"notes": ["By Löwdin's projections, Cl1's p orbital along the axis of Vzz holds 1.83 electrons, and the two across it 1.95 each on average; Cl2's p orbital along the axis of Vzz holds 1.83 electrons, and the two across it 1.95 each on average. These counts move charge from anions to cations, so they compare only between sites with like neighbours, and to about 0.03 electron. In our tests an imbalance of under 0.2 electron followed the gradient poorly.", "The remaining notes are on the crystal's structure and ground state.", "The crystal lies 33 meV per atom above another structure of this formula, one from Alexandria in space group I4/mmm."]}, "run_times": {"this_property": ["r²SCAN+rVV10 single point with electric field gradients (14 atoms, 96 k-points): 27 s on 16 vCPUs (Intel Xeon).", "r²SCAN+rVV10 single point (14 atoms, 96 k-points): 20 s on 16 vCPUs (AMD EPYC).", "Together these used 13 vCPU-minutes."]}}